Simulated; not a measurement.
{"formula": "Mg2Si2As3P", "space_group": "C2", "property": "point defect", "of": {"defect": "As vacancy", "site": ["As", "2a", 0, 0.7034, 0]}, "method": {"name": "HSE06 supercell at one k-point, with the atoms held where r²SCAN left them after a search in PBEsol, and corrected for its size", "program": "VASP 6.6.1, with our DFT code for the band gap and the permittivities, and pydefect 0.10.1 for the correction", "known_error": "Seven anion vacancies' levels were 0.5 eV from measured ones on average."}, "notes": ["The remaining notes are on the crystal's structure and ground state.", "The gap in r²SCAN is typically 20 to 30% too narrow, by our tests."], "caution": "Some of these results are doubtful; see the notes after them.", "values": {"host_band_gap_eV": 1.84, "stable_charges": [3, 2, 1, 0, -1], "transition_levels": [{"charges": "+3/+2", "above_valence_band_eV": 0.22, "below_conduction_band_eV": 1.61}, {"charges": "+2/+1", "above_valence_band_eV": 0.27, "below_conduction_band_eV": 1.57}, {"charges": "+1/0", "above_valence_band_eV": 0.73, "below_conduction_band_eV": 1.11}, {"charges": "0/-1", "above_valence_band_eV": 0.95, "below_conduction_band_eV": 0.88}]}, "structure": {"cell": {"a": 12.021, "b": 5.885, "c": 5.848, "beta": 118.53}, "sites": [["Mg", "4c", 0.1212, 0, 0.8647], ["Si", "4c", 0.123, 0.4879, 0.3784], ["As", "2a", 0, 0.7034, 0], ["As", "4c", 0.2501, 0.7409, 0.7149], ["P", "2b", 0, 0.2853, 0.5]], "relaxed_in": "r²SCAN", "starting_structure": "a calculated one from the Open Quantum Materials Database"}, "ground_state": {"method": "r²SCAN", "program": "our DFT code", "energy_above_hull_meV_per_atom": 2, "magnetic_order": "none"}, "notes_on_the_results": {"notes": ["Charges from +3 to −1 were calculated, in a supercell of 48 atoms whose images lie 10.7 Å apart. There, at one mean-value k-point, away from Γ, VASP relaxed 14 defect structures with PBEsol, and then, with r²SCAN, the best at each charge that the defect held. A relaxation stops, often at its first step in the second functional, once it is predicted to gain under 4 meV more in the first or 8 meV in the second, and that gain is counted. One that runs out of steps may have up to 50 meV left. The size correction (after Kumagai and Oba) uses a static permittivity of 10.6 to 10.9 by axis. Of two sites it is on the one that is lowest at a charge of +3, by 0.07 eV in PBEsol. Its other charges were started only there, and on another site its levels may differ.", "VASP then ran HSE06 on five of the defect's structures and on the perfect cell, with the atoms held. Those are the states that were stable in r²SCAN or might become so, and the hybrid hasn't tested any other charge. The valence-band top is the perfect cell's highest level, moved by r²SCAN's step from its k-point to the true top, and the gap of 1.8 eV is HSE06's by our DFT code.", "As the Fermi level rises through the gap, the defect's charge goes from +3 to +2, then +1, then 0, then −1. (+3/+2) lies 0.22 eV above the valence-band top and 1.61 eV below the conduction-band bottom. (+2/+1) lies 0.27 eV above the valence-band top and 1.57 eV below the conduction-band bottom. (+1/0) lies 0.73 eV above the valence-band top and 1.11 eV below the conduction-band bottom. (0/−1) lies 0.95 eV above the valence-band top and 0.88 eV below the conduction-band bottom.", "Counting from the valence-band top, the study from r²SCAN's energies, in the same gap, has (+3/+2) at 0.16 eV; (+2/+1) at 0.22 eV; (+1/0) at 0.71 eV; (0/−1) at 0.99 eV.", "At a charge of +3, its 2 nearest Si (at first 2.36 Å away) move about 0.6 Å outwards, and its 2 nearest Mg (at first 2.63 Å away) move about 0.35 Å outwards. At a charge of +2, with one unpaired electron and 51% of the atoms' spin on one Si, its 2 nearest Si (at first 2.36 Å away) move by 0.1 to 0.6 Å outwards, and its 2 nearest Mg (at first 2.63 Å away) move about 0.25 Å outwards. At a charge of +1, its 2 nearest Si (at first 2.36 Å away) move about 0.25 Å inwards, and its 2 nearest Mg (at first 2.63 Å away) move about 0.25 Å outwards. At a charge of 0, with one unpaired electron and 50% of the atoms' spin on two Si, its 2 nearest Si (at first 2.36 Å away) move about 0.1 Å inwards, and its 2 nearest Mg (at first 2.63 Å away) move about 0.25 Å inwards. At a charge of −1, its 2 nearest Si (at first 2.36 Å away) move about 0.15 Å inwards, and its 2 nearest Mg (at first 2.63 Å away) move about 0.45 Å inwards.", "That near the valence-band top, and at so high a charge, (+3/+2) and (+2/+1) may not lie in the gap at all, given the error of the correction for the cell's size.", "The charges +2 and 0 are stable by 0.11 eV at most, which is within this method's error, so they may not all be stable."]}, "run_times": {"this_property": ["Our DFT code, r²SCAN single point (8 atoms, 60 k-points): 12 s on 4 vCPUs (Intel Xeon Platinum 8259CL).", "Our DFT code, HSE06 single point with band energies (8 atoms, 60 k-points, bands at 4 k-points): 65 s on 16 vCPUs (AMD EPYC).", "Our DFT code, r²SCAN single point with band energies (8 atoms, 5×5×5 k-mesh, bands at 4 k-points): 11 s on 4 vCPUs (AMD EPYC).", "Our DFT code, r²SCAN DFPT Γ-point phonons, permittivity and Born charges with their ground state (8 atoms, 75 k-points, further k-points of its own for the field's response): 75 s on 4 vCPUs (Intel Xeon 6975P-C).", "pydefect, finite-size charge corrections, 19 runs: 2 to 3 s each on 4 vCPUs (AMD EPYC), summing to 51 s.", "Its runs, timed or not, include those on the perfect crystal, and the semilocal search for the defect's structures."]}}